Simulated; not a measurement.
{"formula": "Pd3Au2Ga", "space_group": "Cmmm", "property": "relaxed structure and formation energy", "method": {"name": "r²SCAN", "program": "dft", "known_error": "On alloys and other crystals with few anions or none in our tests, it missed measured formation enthalpies by 0.05 eV per atom and volumes by 1.5% on average. Its competing phases and elements may have used any of our builds. Put on one zero, their energies agreed within 0.13 meV per atom in nine of ten, but about one magnetic run in fifty ended in another state."}, "notes": ["A learned potential took the relaxation's first steps, and DFT finished it. No distortion of lower symmetry was looked for, except any that an order of spins or orbitals brings, so the crystal may be unstable against one.", "The values with spin–orbit coupling rest on a further run, with no atom moved. All the others leave it out.", "The hull is built from a list of measured and predicted phases of these elements, in the same method. Most of those were relaxed by a learned potential and then loosely by DFT, which in a few left the potential's cell as it was.", "In our tests the cohesive energies of 22 transition metals missed by 0.4 eV per atom on average, and a compound carries its elements' errors in proportion.", "The states at the Fermi level are averaged over about 0.1 eV.", "A label such as Pd1 counts that element's sites, in the structure's order.", "The formation energy is relative to fcc Pd (ferromagnetic in r²SCAN, unlike the real metal; the moments lower that metal by about 10 meV per Pd atom), fcc Au and α-Ga.", "Our list of phases has no other structure of this formula, so none was compared."], "values": {"formation_energy_eV_per_atom": -0.361, "energy_above_hull_meV_per_atom": 14, "cohesive_energy_eV_per_atom": 4.02, "band_gap_eV": 0.0, "states_at_fermi_level_per_eV_per_atom": 0.25, "unenhanced_sommerfeld_coefficient_mJ_per_K2_per_mol_of_atoms": 0.59, "density_g_per_cm3": 13.87, "volume_Å3_per_atom": 15.63, "magnetic_order": "none", "formation_energy_with_spin_orbit_eV_per_atom": -0.362, "band_gap_with_spin_orbit_eV": 0.0, "states_at_fermi_level_with_spin_orbit_per_eV_per_atom": 0.26, "dimensions_of_bonding": 3, "is_polar": false, "nearest_neighbours_Å": {"Pd–Ga": 2.62, "Pd–Au": 2.7}, "neighbours": {"Pd1": "2 Ga at 2.62 Å, 6 Au (2 at 2.71 and 4 at 2.79 Å) and 4 Pd at 3.04 Å", "Pd2": "3 Ga at 2.63 Å, 5 Au at 2.70 to 2.96 Å and 4 Pd (2 at 2.83 and 2 at 3.04 Å)", "Au1": "8 Pd (4 at 2.79 and 4 at 2.96 Å) and 4 Au at 2.97 Å [cuboctahedron]", "Au2": "8 Pd (4 at 2.70 and 4 at 2.71 Å) and 4 Ga at 2.89 Å [distorted cuboctahedron]", "Au3": "8 Pd (2 at 2.79, 2 at 2.80 and 4 at 2.88 Å) and 4 Au (2 at 2.96 and 2 at 2.97 Å) [cuboctahedron]", "Ga": "8 Pd (2 at 2.62 and 6 at 2.63 Å) and 2 Au at 2.89 Å"}, "shortest_distances_of_other_pairs_Å": {"Ga–Ga": 3.13}, "lowest_mixture_of_other_formulas": [{"formula": "Pd2Ga", "space_group": "Pnma", "share_of_atoms": 0.5, "formation_energy_eV_per_atom": -0.645, "structure_is_from": "the Materials Project"}, {"formula": "Pd4Au7", "space_group": "P-1", "share_of_atoms": 0.333, "formation_energy_eV_per_atom": -0.107, "structure_is_by_analogy": true}, {"formula": "Pd3Au8", "space_group": "C2/m", "share_of_atoms": 0.167, "formation_energy_eV_per_atom": -0.099, "structure_is_from": "Alexandria"}], "energy_above_that_mixture_meV_per_atom": 14}, "structure": {"cell": {"a": 4.195, "b": 12.59, "c": 7.102}, "sites": [["Pd", "4k", 0, 0, 0.2585], ["Pd", "8n", 0, 0.3254, 0.2782], ["Au", "2b", 0.5, 0, 0], ["Au", "2c", 0.5, 0, 0.5], ["Au", "4i", 0, 0.1673, 0], ["Ga", "4j", 0, 0.1578, 0.5]], "relaxed_in": "r²SCAN", "before_relaxation": {"source": "a calculated one from the Alexandria database", "space_group": "Cmmm", "cell": {"a": 4.238, "b": 12.713, "c": 7.168}, "sites": [["Pd", "4k", 0, 0, 0.2583], ["Pd", "8n", 0, 0.3256, 0.2773], ["Au", "2b", 0.5, 0, 0], ["Au", "2c", 0.5, 0, 0.5], ["Au", "4i", 0, 0.1672, 0], ["Ga", "4j", 0, 0.1574, 0.5]]}}, "notes_on_the_results": {"notes": ["The relaxed crystal is itself among the listed phases, one from Alexandria.", "No lower state came from starting with parallel spins."]}, "run_times": {"relaxation_and_ground_state": ["The learned potential PET-MAD, first guess at the structure, which DFT may not use (12 atoms): 9 s on 4 vCPUs (Intel Xeon).", "r²SCAN single point, 5 runs (12 atoms): from 14 s (162 k-points, light settings) to 33 s (480 k-points) on 4 vCPUs (AMD EPYC), summing to 1.9 min.", "r²SCAN relaxation, 2 runs (12 atoms): 14 s (225 k-points, 7 steps) and 22 s (480 k-points, 5 steps) on 16 vCPUs (AMD EPYC).", "r²SCAN single point with band energies (12 atoms, 240 k-points, bands at 208 k-points): 19 s on 16 vCPUs (AMD EPYC).", "r²SCAN single point with density of states (12 atoms, 96 k-points, 768-point k-mesh for the density of states): 15 s on 16 vCPUs (AMD EPYC).", "r²SCAN+SOC single point with density of states (12 atoms, 96 k-points, 768-point k-mesh for the density of states): 47 s on 16 vCPUs (AMD EPYC).", "Together these used 39 vCPU-minutes."]}}